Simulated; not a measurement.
{"formula": "KI2", "space_group": "C2/m", "property": "refractive index and optical absorption", "method": {"name": "r²SCAN+rVV10 by independent particles, moved to HSE06's gap, without excitons, local fields, phonons or spin–orbit coupling", "program": "dft", "known_error": "In our tests on 54 crystals with direct gaps over 1.2 eV, it missed the refractive index measured below the gap by 3% on average, while Abbe numbers were about a quarter too high, and absorption near the edge was often only half the measured."}, "notes": ["Local fields, which are strong in a molecule or a molecular ion, would lower the index most along its bonds, and can halve the birefringence. If p, d or f levels of I form a band edge, spin–orbit coupling mixes them, which can shrink the spread between polarisations.", "The onsets share the error of HSE06's gap. In our tests on 150 semiconductors to which it gave 1 to 4 eV, HSE06 missed the measured gap by 0.3 eV on average, and was up to about 1 eV too narrow in ionic ones.", "Coordinates of k are in the reciprocal axes of the conventional cell.", "The remaining notes are on the crystal's structure and ground state.", "The gap of a halide in r²SCAN+rVV10 is typically 25 to 35% too narrow, by our tests.", "With spin–orbit coupling a gap in r²SCAN+rVV10 is usually too narrow, so it needn't be nearer the real one than the gap without."], "caution": "Some of these results are doubtful; see the notes after them.", "structure": {"cell": {"a": 23.361, "b": 4.81, "c": 4.922, "beta": 96.03}, "sites": [["K", "4i", 0.1599, 0, 0.1888], ["I", "4i", 0.3138, 0, 0.304], ["I", "4i", 0.4458, 0, 0.103]], "relaxed_in": "r²SCAN+rVV10", "starting_structure": "a guess, made by putting other elements into another crystal's structure, and relaxing or resizing it with learned potentials"}, "values": {"refractive_index_at_long_wavelengths": 2.21, "electronic_permittivity": 4.9, "refractive_index_at_589_nm": 2.83, "refractive_index_at_589_nm_by_polarisation": {"at 25° from c": 1.75, "along b": 1.76, "at 19° from a": 4.23}, "birefringence_at_long_wavelengths": 1.261, "birefringence_at_589_nm": 2.482, "abbe_number": null, "onset_of_direct_absorption_at_1_per_μm_eV": 2.4, "onset_above_band_gap_eV": 0.01, "onset_of_direct_absorption_at_10_per_μm_eV": 2.42, "direct_absorption_at_589_nm_per_μm": 0, "efficiency_of_an_ideal_solar_cell_0.5_μm_thick_by_direct_absorption_percent": 14.4}, "ground_state": {"method": "r²SCAN+rVV10", "program": "dft", "energy_above_hull_meV_per_atom": 27, "magnetic_order": "none"}, "notes_on_the_results": {"notes": ["Every transition is moved up by 0.42 eV, which makes the least direct gap 2.40 eV, as in HSE06. That is also its band gap, to within 0.02 eV.", "The transition across r²SCAN+rVV10's least direct gap, at the zone-boundary point k = (1, 0, 0), is allowed: its Kane energy 2|p|²/m is 4.96 eV, as a mean over polarisations.", "Some polarisation reaches 1 per μm at 2.40 eV, and each has done so by 5.33 eV. But they don't all reach it at once until 5.79 eV.", "Up to 9 eV, the mean ε₂, smoothed by 0.1 eV, has peaks of 14 at 2.9 eV and 5.6 at 8.0 eV.", "The mean index rises by 1.2834 from 656 to 486 nm, for an Abbe number of 1.4, which doesn't count, since the crystal absorbs at or near those wavelengths.", "Sunlight (AM1.5G) offers 7.6 mA/cm² above the band gap of 2.39 eV, of which a film 500 nm thick on a mirror, with no reflection at its front, absorbs 7.4. With only the radiative loss of a perfect absorber with that gap, a film's efficiency would be 14.4%.", "Spin–orbit coupling, which is left out, narrows the least direct gap by 0.17 eV, and may move the onsets by as much."]}, "run_times": {"this_property": ["HSE06 single point with band energies (6 atoms, 35 k-points, bands at 11 k-points): 18 s on 16 vCPUs (AMD EPYC).", "r²SCAN+rVV10 single point with independent-particle optics (6 atoms, 60 k-points, 30-point k-mesh for the optics, 89 bands, k·p interpolation between the k-points): 39 s on 4 vCPUs (Intel Xeon).", "r²SCAN+rVV10 single point with independent-particle optics (6 atoms, 60 k-points, 1 k-point for the optics, 15 empty bands): 25 s on 4 vCPUs (Intel Xeon).", "Together these used 9.1 vCPU-minutes."]}}